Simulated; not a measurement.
{"film": "RhAl", "face": "RhAl(110)", "precursor": "[RhCl(CO)2]2", "co_reactants": ["Al(CH3)2Cl", "H2"], "about": "A calculated cycle of thermal atomic layer deposition (ALD), in growth on one face of the film itself, so it says nothing of nucleation on another material. Its values are calculated, and use a measurement only where they say so. The precursor and the process may never have been tried, and volatility wasn't calculated. * marks an adsorbed species, (g) a gas and (s) a solid. Formulas show which atoms are joined, and no multiple bonds.", "caveat": "In rev-vdW-DF2's tests of this slab with Cl, CO and an adatom, a finer k-mesh than the energies' moved an energy of adsorption by up to 0.04 eV (2.3%), a wider cell (where the site was the same) by 0.009 eV (0.5%), and more held layers by 0.06 eV (3.7%), where the percentages are of those energies' mean size.", "series": ["Thermal ALD on RhAl(110) with Al(CH3)2Cl and then H2, in which the metal's precursor changes", "Thermal ALD on RhAl(110) from [RhCl(CO)2]2, in which the co-reactant changes", "Thermal ALD from [RhCl(CO)2]2 and Al(CH3)2Cl and then H2, in which the film or its face changes"], "conditions": "[RhCl(CO)2]2 at 10 Pa for 2 s, then Al(CH3)2Cl at 100 Pa for 10 s, then H2 at 100 Pa for 10 s, each followed by 5 s in vacuum. Single RhCl(CO)2 units are in equilibrium with larger molecules, which are taken to land as such units with no barrier. Single Al(CH3)2Cl units are in equilibrium with larger molecules, which are taken to land as such units with no barrier.", "method": {"slab": "The slab was cut from the crystal at rev-vdW-DF2's lattice (a = 2.990 Å), and is 6.4 Å thick, with its lowest 50% of atoms held and Al and Rh outermost. In rev-vdW-DF2 it had the lowest surface energy of 8 endings of 5 low-index faces that aren't polar, each in its smallest cell, at chemical potentials midway between those of the film's equilibria with its two neighbouring solids.", "dft": "Plane-wave PAW DFT in our DFT code. Each adsorbed fragment and each step was calculated alone on a slab about 11 to 14 Å wide. Learned potentials proposed poses and paths, and rev-vdW-DF2 gave the structures and the adsorbates' harmonic vibrations. r²SCAN+rVV10, optB88-vdW and RPBE are single points on those. optB88-vdW is close kin to rev-vdW-DF2, so their agreement shows little. RPBE has no dispersion, and can leave a molecule unbound on those structures, which acts as a false barrier to its landing, so its kinetics means little for bulky precursors.", "network": "The steps were listed by rule: the loss of each ligand, the scissions of small fragments, chosen transfers of H and of ligands, and the ways to volatile products. A step outside that list may be faster. A metal complex or silane that any of our cycles doses is taken only in the pose in which it lands, even where a step makes it on the face. Some have a form that is lower by 0.2 to about 2 eV, so such a step can be far too slow. No step here joins C* to C2*, which can matter. The co-reactant by itself runs on all this cycle's steps, which depend on the precursor's ligands, so its own deposit, and whether growth counts as self-limited, can differ greatly between cycles on one face.", "rates": "Harmonic transition-state theory, on the adsorbates' own modes less a saddle's lowest, with those under 50 cm⁻¹ raised to that, and ideal gases with their full entropy. There's no tunnelling, and equivalent paths count once. Diffusion and a molecule's landing in its adsorbed state are assumed to have no barrier. An atom joins or leaves a solid, with no barrier, as a bare adatom. On a flat face a lone one usually lies well above the solid, so the last ligand may leave more easily at a real step or island. A metal atom can also do so with one of the face's O, as at a kink, and in a further run with one halogen. Either can give etching, which may or may not be real. Where DFT's layers of a compound film's own elements, or of Al or Zn, gather into islands, atoms also pass straight between those and the solids, which can speed etching as well as growth, though a step's values are a lone adatom's. Other atoms first have to leave theirs.", "simulation": "Our own mean-field rate equations, with 15 sites a nm² and nothing fitted to measurements, ran from the clean face for up to 100 cycles. Residues can go on building up for thousands, so even a growth that isn't marked as still changing may later fall, or stop. By-products never return, one with a metal, Si or B but no C or H leaves no faster than its vapour pressure in that functional allows (where it isn't also a reactant, and the calculated solids and 100 Pa of O2 can make it up; RPBE's is often many powers of ten above the others', and can give false etching), and the face keeps its structure. In a cycle, residues stay on top and block the face, and a solid that their chemical potentials favour is only noted. The precursor was also run by itself, on the steps that all its cycles on this face share, and once more with its metal's carbides, nitrides, oxides and phosphides free to grow and one atomic layer of the film within reach. Any carbon of its own can also become graphite, with no barrier, in a third such run, and in no other. In those three its own O, and its N except on a nitride, are crowded as its other fragments are. No other solid has a surface of its own, so the model can miss the growth of an oxide that ends a real window. The cycles ended sooner only where they repeated exactly, or were very slow to integrate. Any others are marked as still changing if their deposit varied by over 5% plus 0.005 atoms a nm² in the last 30, unless they swing. A swing's mean can depend on the time steps. The metal and each calculated compound of the film's two elements can grow, with no barrier to nucleation or to mixing, though a bare metal atom reaches a compound only through its pure solid, and one atomic layer of the earlier film can react in each cycle, or in the whole of a reactant's run by itself. Many windows rest on that depth. Bare foreign adatoms that are under 1e-20 a site name no solid, unless the face also holds islands of them, or bare carbon chains. A gas whose solids weren't calculated is assumed to have another halide's vapour pressure: RhCl3 takes RhI3's. In rev-vdW-DF2 at 300 °C, 37 pairs of one metal's like chlorides, bromides and iodides, of which at least one was under 100 Pa, differed by a mean 0.8 powers of ten (6% of the free energy of vaporisation), and Mo's and Rh's fluorides by up to 4.", "crowding": "A fragment's binding weakens as in DFT's layers of it, or of one with the same two or more atoms other than H, and steeply beyond the densest, which a small cell can make too sharp for a large ligand. Any other, and NH3, is raised by the layer's spreading pressure times its van der Waals footprint, and if it's volatile by at most its binding. Any attraction in DFT's layers is left out, unless single atoms gather into islands. A gas with a calculated vapour pressure counts as volatile above 1e-4 Pa, a sharp switch that can itself start or stop the growth. Only this cycle's own layers lend their curves, so another cycle on this face may crowd the same fragment differently. A molecule that may lie on top of the layer takes almost no room, so one that evaporates slowly can pile up past a layer. A metal complex's saddle is raised as its reactants are, and any other by the mean of its two sides. There are no hydrogen bonds between unlike species, so NH3 and H2O are hindered too much. In 5678 of our rev-vdW-DF2 calculations of a fragment or a saddle in a layer of another, made after this rule was chosen, the mean rise was 0.52 eV, and 0.80 eV by this rule, whose mean error was 0.50 eV (77% of the rises' mean size). 40% of those layers were of O, CO, Cl or F, and 75% on pure metals. A full layer can jam, since a step's products need their whole size in it, which can give a false lack of growth. Growth can be very sensitive to those sizes: making one residue 7% smaller cut one cycle's a hundredfold, and giving fragments that differ only in H their own sizes, in place of one, moved some onsets by over 200 K, in several functionals alike. The model also assumes that H crowds only H, that bare metal atoms crowd only each other, that a co-reactant's own O, N, halogen, Si, B, Al or Zn species crowd only each other (but for O beside a halide or oxide precursor), and that all the rest crowd each other. In DFT's layers those groups do crowd each other. The assumption stands in for a real layer's defects and for reactions on top of it, so the groups' amounts can add up to more than a real face holds. One further run has a single group."}, "checks_against_measurements": ["This model missed our pass mark against published processes (70% of each outcome right, and temperatures within 50 K, better than guessing their median and 75% in order). So did an earlier version, whose cases guided its changes. It ran at its own doses, on flat faces, and is fitted to no case, but wasn't built blind to any. Growth counted, self-limited or not, at any temperature that the paper tried, unless one foreign solid stayed favoured. The figures are rev-vdW-DF2's. Its new cases are too few for a pass. Of 6 processes that grew the metal, it grew it in 3, but all of those are just old cases with one more dose. In 6 that grew an oxide or a nitride, it grew no metal, but nothing else either. For 7 precursors, its temperatures of decomposition were a mean 219 K from the published ones (42% of the absolute temperature; +162 K with its sign), or 120 K (23%; +40 K) if their carbon can become graphite, against 85 K for guessing their median. Many of the published ones are only upper bounds, and one is disputed. On the old cases, which are no test of the changes, it grew the metal in 19 of the 24 that did (RPBE in 4, and rev-vdW-DF2 in 2 if every adsorbate crowds every other), and wrongly in 3 of the 11 that didn't. It was off by 78 K (16%; +58 K) in 18 lowest reported temperatures of growth, against 47 K for guessing, and by 267 K (50%; +255 K) in 8 of decomposition, or 126 K (24%; +37 K) with graphite, against 86 K. Temperatures outside 50 to 650 °C count as those ends, and without graphite 9 of the 15 precursors didn't decompose below 650 °C. Most of the processes that grew the metal burn the ligands of Ru, Rh or Ir, and none confirms the model's growth from a chloride, or of a silicide or an aluminide.", "Against the tabulated enthalpies of 26 whole reactions of 12 precursors (halides, carbonyls and RuO₄), for each molecule of precursor, the mean absolute error was 1.57 eV (47% of the mean size) in rev-vdW-DF2, 1.59 (47%) in r²SCAN+rVV10, 1.94 (57%) in optB88-vdW and 1.76 (52%) in RPBE. Every one was too far uphill in every method, so the methods' spread doesn't show this error. VASP repeated three of them in all but RPBE, and was a further 0.05 to 0.36 eV uphill (2% to 13% of the error). In rev-vdW-DF2, 93 differences between them of over 0.3 eV (5.1 on average) were 15% off, and 95% had the right sign. So rev-vdW-DF2 missed our pass mark (0.5 eV and 15%). For 3 that burn two precursors' ligands, the mean absolute error was 5.53 eV (8.9% of the mean size) in rev-vdW-DF2, 4.46 (7.1%) in r²SCAN+rVV10, 5.67 (9.1%) in optB88-vdW and 4.88 (7.8%) in RPBE. So rev-vdW-DF2 missed our pass mark (the same).", "Against 15 barriers of small molecules on Ru, Rh, Ir and NiAl, derived from measurements (three are those of functionals that match molecular beams, one of them RPBE), the mean absolute error was 0.41 eV (46% of the mean size) in rev-vdW-DF2, 0.50 (55%) in r²SCAN+rVV10, 0.35 (39%) in optB88-vdW and 0.16 (18%) in RPBE. On average rev-vdW-DF2 put the 7 from the gas 0.56 eV (77%) too low, the 5 splittings on the surface 0.29 eV (31%) too low and the 3 recombinations 0.28 eV (22%) too high. In rev-vdW-DF2, 29 differences between them of over 0.2 eV (0.87 on average) were 58% off, and 86% had the right sign. So rev-vdW-DF2 missed our pass mark (0.2 eV and 25%, with differences under 50% off and 85% right in sign). RPBE met it. Trends between faces are barely tested. No measured case had a halogen, a precursor or a large ligand, or was on Mo or a silicide.", "Against 9 binding energies of H, O and small molecules on Ru, Rh and Ir, derived from measurements, the mean absolute error was 0.33 eV (29% of the mean size) in rev-vdW-DF2, 0.49 (43%) in r²SCAN+rVV10, 0.33 (29%) in optB88-vdW and 0.29 (25%) in RPBE. In rev-vdW-DF2, all of them were too strong. RPBE's error is mostly that of NH₃ and two alkanes, which it binds too weakly or not at all. In rev-vdW-DF2, 7 differences between them of over 0.2 eV (0.61 on average) were 25% off, and 100% had the right sign. So rev-vdW-DF2 missed our pass mark (0.2 eV and 25%, with differences under 50% off and 85% right in sign). Trends between faces are barely tested. No measured case had a halogen, a precursor or a large ligand, or was on Mo or a compound."], "this_network": {"fragments": 64, "steps": {"with a saddle": 96, "with no saddle on their lowest proposed path": 5, "with an estimated top": 4, "dropped, since a fragment of theirs falls apart by itself": 1}, "layers": 15}, "how_steps_are_given": "Each functional's list is the reaction energy and the barrier (electronic, in eV), and log10 of the rate constant per second at 200, 300 and 400 °C. All are for the bare face, and count from reactants that lie apart, so crowding changes them. A rate is the constant times each reactant's coverage, and a landing's is for one site at its dose's pressure. The bonds and the prefactor are rev-vdW-DF2's, and the prefactor goes with the electronic barrier at 300 °C. The lists of fastest steps rank only scissions, chosen transfers and desorption, and not additions or most other reverse steps, which may be faster.", "cycle": {"simulation": "rev-vdW-DF2's at 225 °C", "outcome": "self-limited growth", "its last cycle's balance for each Rh atom, to two figures, without traces but with side reactions, which an endless supply of gas can make huge": "0.48 [RhCl(CO)2]2(g) + 2.8 Al(CH3)2Cl(g) → 0.99 RhAl(s) + 0.064 Al(CH3)3(g) + 1.5 Al(CH3)Cl2(g) + 0.29 AlCl3(g) + 0.23 C2H4(g) + 0.96 C2H2(g) + 2 CO(g) + 1.3 H2(g) + 1.6 CH4(g)", "route": "One closed route along that cycle's net flows, for one unit of RhAl. Others run beside it, so its net reaction needn't be the balance. On balance this route takes up no H2.", "net": {"reaction": "1/2 [RhCl(CO)2]2(g) + 3 Al(CH3)2Cl(g) → RhAl(s) + 2 Al(CH3)Cl2(g) + 2/3 C2H2(g) + 2 CO(g) + 8/3 CH4(g)", "electronic energy, and free energy at 200, 300 and 400 °C with each gas at 1 bar, in eV": {"rev-vdW-DF2": [-0.98, -3.12, -3.53, -3.94], "r²SCAN+rVV10": [-0.99, -3.14, -3.55, -3.96], "optB88-vdW": [-0.85, -3.0, -3.41, -3.82], "RPBE": [-0.99, -3.14, -3.55, -3.96]}, "agreement": "The functionals agree on the sign at 300 °C, where they differ by up to 0.14 eV, or 4% of its mean size.", "by_other_methods": {"about": "Enthalpy at 298 K, partly from measurement. The gases and the solid's free atoms are in each method, in Gaussians, with rev-vdW-DF2's vibrations. The atoms condense by their elements' measured enthalpies of sublimation (CRC Handbook, 2000), and a compound forms from its elements in rev-vdW-DF2. It has no spin–orbit coupling, whose lowering of a heavy atom would put deposition further downhill. No rate or simulation uses it. Against the tabulated enthalpies of 12 reductions of gaseous halides and oxides by H₂, the mean absolute error was 0.46 eV (20% of the mean size) in ωB97M-V, 0.55 (23%) in ωB97M(2) and 0.35 (15%) in CCSD(T). So ωB97M-V missed our pass mark (0.5 eV and 15%). On the 26 reactions by which the slabs' methods were checked, the mean absolute error was 0.72 eV (21% of the mean size) in ωB97M-V, 0.85 (25%) in ωB97M(2) and 0.32 (9.4%) in CCSD(T). On the 3 that burn ligands, the mean absolute error was 1.68 eV (2.7% of the mean size) in ωB97M-V, 1.68 (2.7%) in ωB97M(2) and 0.32 (2.1%) in CCSD(T) (on the 1 that gave a value). No scored case had Rh or Ir.", "enthalpy_at_25_°C_eV": {"ωB97M-V": -1.91, "ωB97M(2)": -1.43}}}, "doses": [{"dose": "[RhCl(CO)2]2", "sum": "1/2 [RhCl(CO)2]2(g) → Rh(s) + 2 CO(g) + Cl*", "steps": [{"step": "[RhCl(CO)2]2(g) → 2 RhCl(CO)2*", "times": "1/2", "rev-vdW-DF2": [-4.29, 0.0, 3.6, 3.6, 3.5], "r²SCAN+rVV10": [-4.77, 0.0, 3.6, 3.6, 3.5], "optB88-vdW": [-4.15, 0.0, 3.6, 3.6, 3.5], "RPBE": [-1.92, 0.0, 3.6, 3.5, 2.6]}, {"step": "RhCl(CO)2* → Rh(CO)2* + Cl*, with no saddle by assumption", "note": "Many starts of RhCl(CO)2* fell apart as they relaxed on the learned potential PET-MAD, so the simulation lets it split and rejoin with no saddle, beside any path that has one. DFT didn't test that.", "reaction_energy_eV": {"rev-vdW-DF2": -0.73, "r²SCAN+rVV10": -0.78, "optB88-vdW": -0.73, "RPBE": -0.74}}, {"step": "Rh(CO)2* → Rh(CO)* + CO*", "rev-vdW-DF2": [0.37, 6.3, 7.5, 8.4], "r²SCAN+rVV10": [0.34, 0.61, 6.8, 8.0, 8.8], "optB88-vdW": [0.32, 0.63, 6.5, 7.7, 8.5], "RPBE": [0.16, 0.62, 6.7, 7.8, 8.6], "bonds_at_the_saddle": "Rh–C 2.63 Å", "log10_prefactor": 13.3}, {"step": "Rh(CO)* → Rh* + CO*", "rev-vdW-DF2": [0.17, 0.42, 8.1, 8.8, 9.4], "r²SCAN+rVV10": [0.16, 0.38, 8.6, 9.2, 9.7], "optB88-vdW": [0.18, 0.46, 7.7, 8.5, 9.1], "RPBE": [0.15, 0.56, 6.6, 7.6, 8.4], "bonds_at_the_saddle": "Rh–C 2.50 Å", "log10_prefactor": 12.6}, {"step": "CO* → CO(g)", "times": "2", "rev-vdW-DF2": [1.88, 1.88, -3.6, -0.3, 2.0], "r²SCAN+rVV10": [2.06, 2.06, -5.5, -1.9, 0.7], "optB88-vdW": [1.81, 1.81, -2.9, 0.3, 2.5], "RPBE": [1.52, 1.52, 0.2, 2.9, 4.7], "log10_prefactor": 16.3}, {"step": "Rh* → Rh(s)", "reaction_energy_eV": {"rev-vdW-DF2": -1.04, "r²SCAN+rVV10": -1.07, "optB88-vdW": -0.93, "RPBE": -0.76}}]}, {"dose": "Al(CH3)2Cl", "sum": "Rh(s) + 3 Al(CH3)2Cl(g) + Cl* → RhAl(s) + 2 Al(CH3)Cl2(g) + 2/3 C2H2(g) + 8/3 CH4(g)", "steps": [{"step": "Al(CH3)2Cl(g) → Al(CH3)2Cl*", "times": "3", "rev-vdW-DF2": [-1.62, 0.0, 4.7, 4.9, 4.8], "r²SCAN+rVV10": [-1.86, 0.0, 4.0, 4.8, 4.8], "optB88-vdW": [-1.57, 0.0, 4.5, 4.9, 4.8], "RPBE": [-0.56, 0.0, 4.9, 4.1, 3.6]}, {"step": "Al(CH3)2Cl* → Al(CH3)Cl* + CH3*", "times": "3", "rev-vdW-DF2": [-0.15, 0.0, 12.8, 12.8, 12.7], "r²SCAN+rVV10": [-0.18, 0.02, 12.6, 12.6, 12.6], "optB88-vdW": [-0.11, 0.01, 12.7, 12.7, 12.7], "RPBE": [-0.16, 0.02, 12.6, 12.6, 12.6], "bonds_at_the_saddle": "Al–C 2.68 Å", "log10_prefactor": 12.8}, {"step": "Al(CH3)Cl* → AlCl* + CH3*", "rev-vdW-DF2": [0.04, 0.42, 7.3, 8.1, 8.6], "r²SCAN+rVV10": [-0.09, 0.35, 8.0, 8.7, 9.1], "optB88-vdW": [0.15, 0.5, 6.5, 7.4, 8.0], "RPBE": [0.16, 0.5, 6.4, 7.4, 8.0], "bonds_at_the_saddle": "Al–C 2.56 Å", "log10_prefactor": 11.7}, {"step": "AlCl* → Al* + Cl*", "rev-vdW-DF2": [0.78, 0.94, 2.5, 4.2, 5.4], "r²SCAN+rVV10": [0.82, 1.05, 1.3, 3.3, 4.6], "optB88-vdW": [0.82, 0.96, 2.2, 4.0, 5.3], "RPBE": [1.17, 1.28, -1.1, 1.3, 2.9], "bonds_at_the_saddle": "Al–Cl 2.81 Å", "log10_prefactor": 12.5}, {"step": "Al(CH3)Cl* + Cl* → Al(CH3)Cl2*", "times": "2", "note": "Its lowest proposed path had no saddle. Any further barrier is the height of a pose on that path over the lowest one.", "rev-vdW-DF2": [0.07, 0.09, 12.2, 12.4, 12.6], "r²SCAN+rVV10": [0.06, 0.06, 12.3, 12.5, 12.7], "optB88-vdW": [0.06, 0.09, 12.4, 12.6, 12.7], "RPBE": [0.1, 0.14, 11.9, 12.2, 12.4], "log10_prefactor": 13.2}, {"step": "Al(CH3)Cl2* → Al(CH3)Cl2(g)", "times": "2", "rev-vdW-DF2": [1.82, 1.82, -1.9, 1.3, 3.5], "r²SCAN+rVV10": [2.07, 2.07, -4.5, -0.9, 1.7], "optB88-vdW": [1.8, 1.8, -1.6, 1.5, 3.7], "RPBE": [0.76, 0.76, 9.4, 10.7, 11.5], "log10_prefactor": 17.3}, {"step": "CH3* → CH2* + H*", "times": "4/3", "rev-vdW-DF2": [0.26, 0.64, 7.1, 8.1, 8.9], "r²SCAN+rVV10": [0.29, 0.7, 6.5, 7.6, 8.4], "optB88-vdW": [0.32, 0.71, 6.4, 7.5, 8.4], "RPBE": [0.34, 0.7, 6.5, 7.7, 8.5], "bonds_at_the_saddle": "C–H 1.73 Å", "log10_prefactor": 13.8}, {"step": "CH2* → CH* + H*", "times": "4/3", "rev-vdW-DF2": [-0.01, 0.64, 7.3, 8.3, 9.0], "r²SCAN+rVV10": [-0.1, 0.7, 6.7, 7.8, 8.6], "optB88-vdW": [-0.03, 7.2, 8.2, 9.0], "RPBE": [0.1, 0.74, 6.2, 7.5, 8.3], "bonds_at_the_saddle": "C–H 1.68 Å", "log10_prefactor": 13.9}, {"step": "CH3* + H* → CH4*", "times": "8/3", "rev-vdW-DF2": [-0.16, 6.6, 7.9, 8.8], "r²SCAN+rVV10": [0.01, 0.78, 5.1, 6.7, 7.8], "optB88-vdW": [-0.31, 0.62, 6.9, 8.2, 9.1], "RPBE": [-0.58, 0.51, 8.0, 9.1, 9.8], "bonds_at_the_saddle": "C–H 1.60 Å", "log10_prefactor": 13.6}, {"step": "CH4* → CH4(g)", "times": "8/3", "rev-vdW-DF2": [0.12, 0.12, 11.4, 11.4, 11.4], "r²SCAN+rVV10": [0.15, 0.15, 11.1, 11.2, 11.2], "optB88-vdW": [0.16, 0.16, 11.0, 11.1, 11.1], "RPBE": [-0.07, 0.0, 13.0, 13.1, 12.8], "log10_prefactor": 12.5}, {"step": "Rh(s) + Al* → RhAl(s)", "reaction_energy_eV": {"rev-vdW-DF2": -1.54, "r²SCAN+rVV10": -1.76, "optB88-vdW": -1.51, "RPBE": -1.76}}, {"step": "2 CH* → C2H2*", "times": "2/3", "rev-vdW-DF2": [-1.41, 0.62, 6.2, 7.4, 8.2], "r²SCAN+rVV10": [-1.43, 0.71, 5.2, 6.5, 7.5], "optB88-vdW": [-1.29, 0.72, 5.1, 6.4, 7.4], "RPBE": [-1.54, 0.56, 6.8, 7.9, 8.6], "bonds_at_the_saddle": "C–C 2.29 Å", "log10_prefactor": 12.8}, {"step": "C2H2* → C2H2(g)", "times": "2/3", "rev-vdW-DF2": [2.38, 2.38, -7.7, -3.4, -0.4], "r²SCAN+rVV10": [2.67, 2.67, -10.8, -6.0, -2.6], "optB88-vdW": [2.25, 2.25, -6.3, -2.3, 0.6], "RPBE": [1.7, 1.7, -0.5, 2.5, 4.7], "log10_prefactor": 17.5}]}]}, "competing_reactions": {"fastest_steps_of_each_reactant_and_ligand": {"RhCl(CO)2*": [{"step": "RhCl(CO)2* → Rh(CO)2* + Cl*, with no saddle by assumption", "values": "as above"}, {"step": "RhCl(CO)2* → Rh(CO)2* + Cl*", "note": "Its lowest proposed path had no saddle. Any further barrier is the height of a pose on that path over the lowest one.", "rev-vdW-DF2": [-0.73, 0.14, 12.1, 12.4, 12.7], "r²SCAN+rVV10": [-0.78, 0.1, 12.5, 12.8, 13.0], "optB88-vdW": [-0.73, 0.14, 12.1, 12.4, 12.7], "RPBE": [-0.74, 0.09, 12.5, 12.8, 13.0], "log10_prefactor": 13.6}, {"step": "RhCl(CO)2* + Al(CH3)2* → Al(CH3)2Cl* + Rh(CO)2*", "rev-vdW-DF2": [-0.81, 0.3, 11.5, 12.0, 12.4], "r²SCAN+rVV10": [-0.76, 0.46, 9.8, 10.6, 11.2], "optB88-vdW": [-0.88, 0.1, 13.0, 13.1, 13.1], "RPBE": [-0.87, 0.13, 13.0, 13.1, 13.1], "bonds_at_the_saddle": "Rh–Cl 2.76 Å, Al–Cl 3.70 Å", "log10_prefactor": 14.6}, {"step": "RhCl(CO)2* → RhCl(CO)2(g)", "rev-vdW-DF2": [3.34, 3.34, -16.7, -10.6, -6.4], "r²SCAN+rVV10": [3.7, 3.7, -20.5, -13.8, -9.1], "optB88-vdW": [3.29, 3.29, -16.1, -10.2, -6.0], "RPBE": [1.86, 1.86, -1.0, 2.3, 4.6], "log10_prefactor": 18.7}], "Al(CH3)2Cl*": [{"step": "Al(CH3)2Cl* → Al(CH3)Cl* + CH3*", "values": "as above"}, {"step": "Al(CH3)2Cl* → Al(CH3)2* + Cl*", "rev-vdW-DF2": [0.08, 0.09, 12.0, 12.2, 12.3], "r²SCAN+rVV10": [-0.01, 0.03, 12.7, 12.7, 12.8], "optB88-vdW": [0.14, 0.14, 11.7, 11.9, 12.1], "RPBE": [0.13, 0.14, 11.5, 11.7, 11.9], "bonds_at_the_saddle": "Al–Cl 2.86 Å", "log10_prefactor": 13.0}, {"step": "RhCl(CO)2* + Al(CH3)2Cl* → Al(CH3)2Cl2* + Rh(CO)2*", "note": "Its top isn't a converged saddle, but is held where a learned potential's was. In DFT further bonds parted beyond its top.", "rev-vdW-DF2": [-0.29, 5.4, 6.6, 7.4], "r²SCAN+rVV10": [-0.25, 0.71, 4.7, 6.0, 7.0], "optB88-vdW": [-0.44, 0.6, 5.9, 7.0, 7.8], "RPBE": [-0.56, 0.78, 4.0, 5.5, 6.5], "log10_prefactor": 12.3}, {"step": "Al(CH3)2Cl* → Al(CH3)2Cl(g)", "rev-vdW-DF2": [1.62, 1.62, 1.6, 4.5, 6.4], "r²SCAN+rVV10": [1.86, 1.86, -0.9, 2.4, 4.7], "optB88-vdW": [1.57, 1.57, 2.2, 5.0, 6.8], "RPBE": [0.56, 0.56, 13.0, 13.1, 13.1], "log10_prefactor": 18.7}], "H2*": [{"step": "H2* → 2 H*", "rev-vdW-DF2": [-0.47, 0.01, 13.0, 13.1, 13.1], "r²SCAN+rVV10": [-0.49, 0.0, 13.0, 13.1, 13.1], "optB88-vdW": [-0.45, 0.03, 13.0, 13.1, 13.1], "RPBE": [-0.43, 0.02, 13.0, 13.1, 13.1], "bonds_at_the_saddle": "H–H 1.18 Å", "log10_prefactor": 13.2}, {"step": "H2* → H2(g)", "rev-vdW-DF2": [0.52, 0.52, 9.4, 10.3, 10.9], "r²SCAN+rVV10": [0.71, 0.71, 7.3, 8.5, 9.4], "optB88-vdW": [0.41, 0.41, 10.5, 11.2, 11.6], "RPBE": [0.3, 0.3, 11.7, 12.1, 12.5], "log10_prefactor": 14.8}, {"step": "H2* + Cl* → HCl* + H*", "rev-vdW-DF2": [1.04, -0.2, 2.1, 3.8], "r²SCAN+rVV10": [1.28, 1.51, -2.3, 0.4, 2.3], "optB88-vdW": [1.0, 1.3, 0.0, 2.3, 3.9], "RPBE": [0.75, 1.22, 0.8, 3.0, 4.5], "bonds_at_the_saddle": "H–H 1.25 Å, H–Cl 1.46 Å", "log10_prefactor": 13.7}], "CO*": [{"step": "CO* → CO(g)", "values": "as above"}, {"step": "CO* → C* + O*", "rev-vdW-DF2": [1.41, 2.69, -16.0, -11.1, -7.7], "r²SCAN+rVV10": [1.41, 2.88, -17.9, -12.7, -9.0], "optB88-vdW": [1.26, 2.67, -15.8, -10.9, -7.5], "RPBE": [1.98, 3.08, -20.1, -14.5, -10.6], "bonds_at_the_saddle": "C–O 1.78 Å", "log10_prefactor": 12.6}], "CH3*": [{"step": "CH3* → CH2* + H*", "values": "as above"}, {"step": "CH3* → CH3(g)", "rev-vdW-DF2": [1.93, 1.93, -3.2, 0.2, 2.5], "r²SCAN+rVV10": [1.9, 1.9, -2.9, 0.4, 2.7], "optB88-vdW": [1.83, 1.83, -2.2, 1.0, 3.3], "RPBE": [1.36, 1.36, 2.9, 5.2, 6.8], "log10_prefactor": 17.1}]}, "the_precursor_alone": {"about": "One dose and purge of the precursor on the clean face at 400 °C, in rev-vdW-DF2's simulation.", "gases_given_off_less_taken_up_per_nm2": {"CO(g)": 350, "RhCl(CO)2(g)": -160, "Cl2(g)": 72, "AlCl3(g)": 7.5, "[RhCl(CO)2]2(g)": -5.4}, "left_on_each_nm2": {"Cl*": 7.8, "Rh*": 0.53}, "doubt": "For its gases to leave at 400 °C, the model's crowding has to weaken their binding: Cl2's by at least 2.0 eV. On a real face they may stay, or react in another way.", "one_of_its_routes": "RhCl(CO)2(g) → Rh(s) + 1/2 Cl2(g) + 2 CO(g)", "steps": [{"step": "RhCl(CO)2(g) → RhCl(CO)2*", "rev-vdW-DF2": [-3.34, 0.0, -1.6, 0.5, 2.0], "r²SCAN+rVV10": [-3.7, 0.0, -2.8, -0.5, 1.1], "optB88-vdW": [-3.29, 0.0, -1.8, 0.4, 1.8], "RPBE": [-1.86, 0.0, 1.5, 3.0, 3.6]}, {"step": "RhCl(CO)2* → RhCl(CO)* + CO*", "rev-vdW-DF2": [-0.68, 0.19, 11.0, 11.3, 11.6], "r²SCAN+rVV10": [-0.71, 0.21, 10.8, 11.2, 11.4], "optB88-vdW": [-0.7, 0.18, 11.1, 11.5, 11.7], "RPBE": [-0.82, 0.19, 11.0, 11.3, 11.6], "bonds_at_the_saddle": "Rh–C 2.32 Å", "log10_prefactor": 13.0}, {"step": "RhCl(CO)* → RhCl* + CO*", "rev-vdW-DF2": [0.57, 0.88, 3.8, 5.4, 6.5], "r²SCAN+rVV10": [0.54, 0.84, 4.2, 5.7, 6.8], "optB88-vdW": [0.56, 0.89, 3.6, 5.3, 6.4], "RPBE": [0.47, 0.93, 3.2, 4.9, 6.2], "bonds_at_the_saddle": "Rh–C 2.59 Å", "log10_prefactor": 13.1}, {"step": "RhCl* → Rh* + Cl*", "rev-vdW-DF2": [-0.08, 0.11, 11.4, 11.6, 11.8], "r²SCAN+rVV10": [-0.1, 0.11, 11.5, 11.7, 11.8], "optB88-vdW": [-0.09, 0.1, 11.5, 11.7, 11.8], "RPBE": [-0.07, 0.12, 11.4, 11.6, 11.7], "bonds_at_the_saddle": "Rh–Cl 2.81 Å", "log10_prefactor": 12.6}, {"step": "CO* → CO(g)", "times": "2", "values": "as above"}, {"step": "2 Cl* → Cl2(g)", "times": "1/2", "note": "No minimum was found for Cl2*, whose pieces stand for it.", "rev-vdW-DF2": [4.26, 4.26, -29.3, -21.6, -16.1], "r²SCAN+rVV10": [4.77, 4.77, -34.7, -26.0, -19.9], "optB88-vdW": [4.27, 4.27, -29.4, -21.6, -16.2], "RPBE": [3.41, 3.41, -20.3, -14.1, -9.8], "log10_prefactor": 15.9}, {"step": "Rh* → Rh(s)", "values": "as above"}]}, "by_thermodynamics": {"about": "Each reactant's most favourable overall reaction by itself or with the film, whatever its rate, among the calculated solids and this network's gases, by rev-vdW-DF2's free energy at 300 °C.", "[RhCl(CO)2]2": {"reaction": "10/3 RhAl(s) + [RhCl(CO)2]2(g) → 4/3 Al2O3(s) + 2/3 AlCl3(s) + 16/3 Rh(s) + 4 C(s)", "electronic energy, and free energy at 200, 300 and 400 °C with each gas at 1 bar, in eV": {"rev-vdW-DF2": [-11.15, -9.18, -8.78, -8.38], "r²SCAN+rVV10": [-11.87, -9.9, -9.5, -9.11], "optB88-vdW": [-11.95, -9.98, -9.58, -9.19], "RPBE": [-6.23, -4.26, -3.86, -3.46]}, "agreement": "The functionals agree on the sign at 300 °C, where they differ by up to 5.72 eV, or 72% of its mean size."}, "Al(CH3)2Cl": {"reaction": "Al(CH3)2Cl(g) → 1/6 Al4C3(s) + 1/3 AlCl3(s) + 3/2 CH4(g)", "electronic energy, and free energy at 200, 300 and 400 °C with each gas at 1 bar, in eV": {"rev-vdW-DF2": [-1.28, -1.12, -1.09, -1.06], "r²SCAN+rVV10": [-1.42, -1.27, -1.24, -1.2], "optB88-vdW": [-1.3, -1.15, -1.12, -1.08], "RPBE": [-0.7, -0.54, -0.51, -0.48]}, "agreement": "The functionals agree on the sign at 300 °C, where they differ by up to 0.73 eV, or 74% of its mean size."}, "H2": "none"}, "decomposition_in_the_gas": {"method": "Single points in Gaussian bases in our DFT code, on PBE0-D3(BJ) structures, for the single steps that a search with the learned potential OrbMol-v2 found likeliest. Saddles have transition-state theory's rates, and bonds that break without one a ceiling, from rejoining at every collision. The rates are for 10 Pa of the vapour in 100 Pa of N2, and are forward ones alone, so less is lost where the products rejoin. Surfaces, chains and routes of several steps aren't counted, and can be far faster. Against 5 measured rates of silanes' and aluminium alkyls' eliminations at high pressure, the rates were off by a mean factor of 18.1 in ωB97M-V, 19.8 in PBE0-D3(BJ) and 86.0 in r²SCAN-D4. As free-energy barriers, in ωB97M-V, 8 differences between them of over 0.2 eV (0.68 on average) were 29% off, and 100% had the right sign. So ωB97M-V missed our pass mark (tenfold, with differences under 50% off and 85% right in sign). No transition metal's rate was checked, nor the slowing at low pressure. These rates aren't in the simulation.", "[RhCl(CO)2]2": {"fastest_at_400_°C": "Rh2Cl2(CO)4 → Rh2Cl2(CO)3 + CO", "log10 of a ceiling on the calculated channels' forward rate per second at 200, 300 and 400 °C": {"ωB97M-V": [-3.2, 0.6, 3.3], "PBE0-D3(BJ)": [-6.4, -2.0, 1.1], "r²SCAN-D4": [-8.6, -3.8, -0.5], "ωB97M(2)": [-6.1, -1.8, 1.2]}, "notes_on_the_results": {"doubts": ["The splitting of Rh2Cl2(CO)4 isn't counted as decomposition. In ωB97M-V, under 0.1% of the formula units in 10 Pa are single RhCl(CO)2 at 100 °C, and 0.156% at 400 °C. The total lacks their reactions with each other, and the oligomers' own channels, but for a neutral ligand's loss."]}}, "Al(CH3)2Cl": {"fastest_at_400_°C": "Al(CH3)2Cl → Al(CH3)Cl + CH3", "doubts": ["Some of these results are doubtful; see the notes after them."], "log10 of a ceiling on the calculated channels' forward rate per second at 200, 300 and 400 °C": {"ωB97M-V": [-21.8, -14.8, -9.9], "PBE0-D3(BJ)": [-19.4, -12.7, -8.2], "r²SCAN-D4": [-18.0, -11.5, -7.2], "ωB97M(2)": [-21.3, -14.4, -9.6], "CCSD(T)": [-20.6, -13.8, -9.1]}, "notes_on_the_results": {"doubts": ["The splitting of Al2(CH3)4Cl2 isn't counted as decomposition. In ωB97M-V, 0.942% of the formula units in 10 Pa are single Al(CH3)2Cl at 100 °C, and 100% at 400 °C. The total lacks their reactions with each other, and the oligomers' own channels."]}}, "H2": {"fastest_at_400_°C": "H2 → 2 H", "log10 of a ceiling on the calculated channels' forward rate per second at 200, 300 and 400 °C": {"ωB97M-V": [-39.8, -31.6, -25.8], "PBE0-D3(BJ)": [-38.0, -30.1, -24.5], "r²SCAN-D4": [-39.4, -31.3, -25.6], "ωB97M(2)": [-39.8, -31.6, -25.8], "CCSD(T)": [-40.2, -31.9, -26.1]}}}}, "simulated_growth": {"about": "Simulated every 25 °C. Growth is the metal's atoms a nm² in the last cycle, and counts from 0.15. It's unlimited, as in chemical vapour deposition, if it's over 30 or if a dose of the precursor by itself still deposits over a quarter as much after 200 to 1,900 s of it, on the shared steps, which lack any traps or routes that this cycle's add. That deposit may then still be changing, by tenfold or more. What one reactant deposits otherwise is named at about that share, and etching is a net loss of the metal. Such rates assume an endless supply of gas. Self-limited growth needn't be saturated, since the cycle may clear the residues that stop a reactant by itself. A window is where growth is self-limited, the metal's share of the deposit is within 9 at.% of the film's, the precursor doesn't go on depositing with its residues, and no foreign solid is named. One is named only if it's favoured at the end of every dose (in unlimited growth, of the precursor's), among the elements and the incomplete set of compounds, nearly all binary, that were calculated. The face also has to hold over one atom a nm² of each of its foreign elements, even if only in whole ligands, so a solid may be favoured within a window too. Of several, the one that gains most for each of its atoms is named, though another may be more stable. Where the cycles swing, and no solid passes that test in all of them, one that passes it in over half of them is named. All four functionals put every checked deposition from a halide, a carbonyl or RuO4 too far uphill, by about half of its enthalpy's mean size, so a lack of growth, or etching, may be false even where they agree.", "doubt": "Any metal from the precursor by itself grows at this compound face's rates, though it would soon cover the face, so such growth may be false. The precursor's carbon has no sink in the model's main runs, so any that stays shuts the face, and limits the growth by assumption. A lack of deposition by the precursor alone, or a window's upper end, is therefore no sign that it's stable. In the other limit, if its carbon can also become graphite with no barrier, which may be too easy, the precursor alone first goes on depositing at 250 °C in rev-vdW-DF2. Only bare C atoms and chains become graphite, so any other fragments can jam the face, and delay that by over 100 K. RhCl3 (which is assumed to be as volatile as RhI3) leaves as fast as its vapour pressure in the model allows at 475 to 575 °C in rev-vdW-DF2; 550 to 650 °C in r²SCAN+rVV10; 525 to 600 °C in optB88-vdW. That rate is an upper bound, and the pressure can be several powers of ten off, so any etching, onset or end of growth there is unsure. At 150 °C in r²SCAN+rVV10; 100 and 150 °C in optB88-vdW; 225 to 250 °C in RPBE the cycles don't settle, but swing, and their mean is given. Such swings need the model's uniform layer, and may not be real. In rev-vdW-DF2 at 325 to 400 °C a dose converts or removes nearly all of the main solid in the one layer within reach, so with a deeper reach it might go on.", "rev-vdW-DF2": {"outcomes": {"50 °C": "no growth of RhAl, with solid Al2O3 favoured", "75 to 100 °C": "self-limited growth, off the film's composition, with solid Al2O3 favoured", "125 °C": "self-limited growth", "150 to 200 °C": "self-limited growth, with solid C favoured", "275 to 300 °C": "unlimited growth", "325 to 425 °C": "unlimited growth; a dose converts or removes nearly all of the main solid within reach, so the amounts may depend on that assumed depth", "450 to 650 °C": "unlimited growth"}, "°C": [100, 150, 200, 250, 300, 350, 400], "Rh in a cycle": [2.8, 19, 25, 30, 53, 95, 220], "Al in a cycle": [1.8, 19, 26, 30, 55, 110, 260], "Rh from the precursor alone, with no sink for its carbon": [0, 0, 0.0068, 0.15, 1.6, 18, 150], "Rh from the precursor alone, if its residues can form solids, and its carbon graphite, with no barrier": [0, 0, 0.0068, 0.15, 1.6, 18, 150], "C left in broken ligands by its first dose": [0, 0, 0, 0, 0, 0, 0], "at_50_°C_where_the_cycles_give_no_growth": {"most_limiting_step": "Rh(CO)2* → Rh(CO)* + CO*, in the dose and purge of Al(CH3)2Cl. Its barrier on the bare face is 0.65 eV. Made ten times faster both ways, it raises the growth a few cycles later from 0.01 to 0.018, the most of 14 tried that pile up no residue. Over the last 20 of 200 more cycles the mean growth is 0.018 with that haste, and 0.01 without."}}, "r²SCAN+rVV10": {"outcomes": {"50 to 75 °C": "no growth of RhAl, with solid Al2O3 favoured", "100 to 125 °C": "self-limited growth, off the film's composition, with solid Al2O3 favoured", "300 to 375 °C": "unlimited growth", "400 to 475 °C": "unlimited growth; a dose converts or removes nearly all of the main solid within reach, so the amounts may depend on that assumed depth", "500 to 650 °C": "unlimited growth"}, "°C": [100, 150, 200, 250, 300, 350, 400], "Rh in a cycle": [0.99, 9.3, 21, 28, 31, 38, 88], "Al in a cycle": [9.2, 21, 28, 31, 39, 93], "Rh from the precursor alone, with no sink for its carbon": [0, 0.013, 0, 0.028, 0.18, 2.2, 21], "Rh from the precursor alone, if its residues can form solids, and its carbon graphite, with no barrier": [0, 0.013, 0, 0.028, 0.18, 2.2, 21], "where_the_layer_swings_from_cycle_to_cycle_so_that_the_last_ones'_mean_is_given": "150 °C", "C left in broken ligands by its first dose": [0, 0, 0, 0, 0, 0, 0], "at_75_°C_where_the_cycles_give_no_growth": {"most_limiting_step": "Rh(CO)* → Rh* + CO*, in the dose and purge of Al(CH3)2Cl. Its barrier on the bare face is 0.38 eV. Made ten times faster both ways, it raises the growth a few cycles later from 0.12 to 0.38, the most of 14 tried that pile up no residue. Over the last 20 of 200 more cycles the mean growth is 0.38 with that haste, and 0.12 without. It makes a bare adatom, which real growth may not need."}}, "optB88-vdW": {"outcomes": {"50 °C": "no growth of RhAl, with solid Al2O3 favoured", "75 °C": "self-limited growth, off the film's composition, with solid Al2O3 favoured", "100 °C": "self-limited growth, with solid Al2O3 favoured", "125 °C": "self-limited growth, off the film's composition, with solid C favoured", "150 °C": "self-limited growth", "175 to 225 °C": "self-limited growth, with solid C favoured", "275 °C": "unlimited growth", "300 to 450 °C": "unlimited growth; a dose converts or removes nearly all of the main solid within reach, so the amounts may depend on that assumed depth", "475 to 625 °C": "unlimited growth", "650 °C": "unlimited growth, off the film's composition"}, "°C": [100, 150, 200, 250, 300, 350, 400], "Rh in a cycle": [5.1, 9.6, 25, 27, 52, 65, 130], "Al in a cycle": [5.1, 8.2, 25, 27, 53, 66, 130], "Rh from the precursor alone, with no sink for its carbon": [0, 0, 0, 0.059, 0.81, 9.0, 70], "Rh from the precursor alone, if its residues can form solids, and its carbon graphite, with no barrier": [0, 0, 0, 0.059, 0.81, 9.0, 70], "where_the_layer_swings_from_cycle_to_cycle_so_that_the_last_ones'_mean_is_given": "100 and 150 °C", "C left in broken ligands by its first dose": [0, 0, 0, 0, 0, 0, 0], "at_50_°C_where_the_cycles_give_no_growth": {"left_on_each_nm2": {"H*": 0.11, "AlCl*": 0.061}, "most_limiting_step": "Rh(CO)* → Rh* + CO*, in the dose and purge of H2. Its barrier on the bare face is 0.46 eV. Made ten times faster both ways, it raises the growth a few cycles later from 0.043 to 0.12, the most of 14 tried that pile up no residue. Over the last 20 of 200 more cycles the mean growth is 0.12 with that haste, and 0.043 without. It makes a bare adatom, which real growth may not need."}}, "RPBE": {"outcomes": {"50 to 175 °C": "self-limited growth, off the film's composition", "325 to 375 °C": "unlimited growth", "400 to 450 °C": "unlimited growth; a dose converts or removes nearly all of the main solid within reach, so the amounts may depend on that assumed depth", "475 to 575 °C": "unlimited growth", "600 to 650 °C": "unlimited growth, off the film's composition"}, "°C": [100, 150, 200, 250, 300, 350, 400], "Rh in a cycle": [17, 19, 8.6, 14, 25, 50, 130], "Al in a cycle": [0, 6.1, 14, 25, 51, 140], "Rh from the precursor alone, with no sink for its carbon": [0.018, 0, 0.045, 0.58, 5.1, 29, 100], "Rh from the precursor alone, if its residues can form solids, and its carbon graphite, with no barrier": [0.018, 0, 0.045, 0.58, 5.1, 29, 100], "where_the_layer_swings_from_cycle_to_cycle_so_that_the_last_ones'_mean_is_given": "225 to 250 °C", "C left in broken ligands by its first dose": [0, 0, 0, 0, 0, 0, 0]}, "rev-vdW-DF2, if every adsorbate crowds every other": {"50 °C": "no growth of RhAl, with solid Al2O3 favoured", "75 to 100 °C": "self-limited growth, off the film's composition, with solid Al2O3 favoured", "125 to 150 °C": "self-limited growth, off the film's composition", "325 to 650 °C": "unlimited growth"}, "rev-vdW-DF2, if a metal atom can join or leave the film with one halogen, as at a kink": {"50 °C": "no growth of RhAl, with solid Al2O3 favoured", "75 to 100 °C": "self-limited growth, off the film's composition, with solid Al2O3 favoured", "125 °C": "self-limited growth", "150 to 200 °C": "self-limited growth, with solid C favoured", "275 to 300 °C": "unlimited growth", "325 to 425 °C": "unlimited growth; a dose converts or removes nearly all of the main solid within reach, so the amounts may depend on that assumed depth", "450 to 650 °C": "unlimited growth"}}, "one_simulated_cycle": {"about": "Cycle 4 of rev-vdW-DF2's simulation at 225 °C, on each nm². Only the largest amounts are given.", "doses": [{"dose": "[RhCl(CO)2]2", "gases_given_off_less_taken_up": {"CO(g)": 55, "[RhCl(CO)2]2(g)": -13, "AlCl3(g)": 7.7, "RhCl(CO)2(g)": -1.1, "Al(CH3)Cl2(g)": 0.12}, "left_after_its_purge": {"Cl*": 5.5, "AlCl3*": 1.7, "AlCl2*": 0.13, "Rh*": 0.12}, "change_in_solids": {"Rh(s)": 23, "RhAl(s)": 4.8}}, {"dose": "Al(CH3)2Cl", "gases_given_off_less_taken_up": {"Al(CH3)2Cl(g)": -77, "CH4(g)": 45, "H2(g)": 45, "Al(CH3)Cl2(g)": 41, "C2H2(g)": 26, "C2H4(g)": 2.3, "Al(CH3)3(g)": 1.8}, "left_after_its_purge": {"Al*": 7.4, "AlCl*": 6.6, "C2*": 4.0, "Al(CH3)*": 0.31}, "change_in_solids": {"Rh(s)": -23, "RhAl(s)": 23, "Rh2Al5(s)": 0.066}}, {"dose": "H2", "gases_given_off_less_taken_up": {"H2(g)": -8.0, "C2H4(g)": 4.0, "CH4(g)": 0.17}, "left_after_its_purge": {"Al*": 7.6, "AlCl*": 6.6, "Al(CH3)*": 0.12}, "change_in_solids": {}}]}, "simulated_window_up_to_400_°C": {"rev-vdW-DF2": "125 and 225 to 250 °C", "r²SCAN+rVV10": "150 to 275 °C", "optB88-vdW": "150 and 250 °C", "RPBE": "200 to 300 °C", "agreement": "All have one, and share 250 °C.", "rev-vdW-DF2, if every adsorbate crowds every other": "175 to 300 °C", "rev-vdW-DF2, if a metal atom can join or leave the film with one halogen, as at a kink": "125 and 225 to 250 °C", "what the precursor's own deposition leaves of each window if its carbon can also become graphite with no barrier": {"rev-vdW-DF2": "125 and 225 to 250 °C", "r²SCAN+rVV10": "150 to 275 °C", "optB88-vdW": "150 and 250 °C", "RPBE": "200 to 300 °C"}, "solids_within_a_cycle": "At 225 °C rev-vdW-DF2 favours solid C after [RhCl(CO)2]2, by 1.89 eV an atom; and C after Al(CH3)2Cl, by 1.51 eV an atom. The model keeps such atoms on top, for another dose to remove, so a real film may be less pure, or that solid.", "self-limited growth, without the window's other conditions": {"rev-vdW-DF2": "75 to 250 °C", "r²SCAN+rVV10": "100 to 275 °C", "optB88-vdW": "75 to 250 °C", "RPBE": "50 to 300 °C"}}}